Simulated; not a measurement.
{"material": "amorphous Si₈₁Zr₁₉ oxynitride with 64% N", "family": "silicate glasses and oxynitrides", "design": {"base": "Si", "second": "Zr", "second_percent": 19, "third": null, "third_percent": 0, "fourth": null, "fourth_percent": 0, "nitrogen": 64}, "nominal_atomic_percent": {"N": 38.55, "O": 21.69, "Si": 32.2, "Zr": 7.55}, "method": "One cell of this glass, which learned potentials quenched from the melt and DFT then relaxed. One cell's values scatter about the glass's. Springs kept the hot anions from pairing. So fast a quench leaves more disorder than a real glass has, and the composition may really crystallise or unmix. VASP then calculated the cells in r²SCAN+rVV10 at one k-point, without spin. A cell counts as relaxed if no force is over 0.15 eV/Å. A learned potential proposes how the ions follow a strain or a field, and directions in which it slides are pinned. That can leave one cell's modulus a fifth too high. The moduli are Voigt's averages, an upper bound. Neighbours are counted within 1.32 times the cation's usual distance to its three nearest anions, and their means are over the cations. The mean bond length averages each kind of bond's median. The formation energy is from the elements' crystals and molecules, whose runs had their own cutoff and k-meshes, with no correction. The electrons' responses are plain r²SCAN's. The spectrum is of independent electrons on a finer mesh, with the empty bands raised by HSE06's shift. Tauc's line is fitted where α is 30,000 to 200,000 per cm, and no gap is given where it ends well below the cells' lowest transitions. The index is at 633 nm, from ε∞ in a finite field, with that spectrum's dispersion.", "check_against_measurements": {"summary": "Against measurements on dense films and bulk glasses of oxides and oxynitrides, this method's mean error, and its root-mean-square error in a change, were: density 1% low and 5% (45 cases); Young's modulus 18% low and 21% (29 cases); index 1% high and 3% (34 cases); dielectric constant κ 3% low and 37% (76 cases); Tauc gap 13% low and 23% (31 cases, and 1 with no value). Over amorphous materials of all sorts, they were 1% high and 2% for 50 bond lengths, and 1% high and 13% for 53 coordination numbers. No formation energy or thermal conductivity was compared.", "properties": {"density": {"bar": "met", "least_change_taken_as_resolved": "12%"}, "Young's modulus": {"bar": "missed, with an error in a change of 21% (23% among films), against a bar of 11% and 64% for predicting no change", "least_change_taken_as_resolved": "26%"}, "refractive index": {"bar": "missed, with an error in a change of 4.1% among films, against a bar of 3.5% and 19% for predicting no change", "least_change_taken_as_resolved": "7%"}, "dielectric constant κ": {"bar": "missed, with an error in a change of 37% (45% among films), against a bar of 15% and 90% for predicting no change", "least_change_taken_as_resolved": "45%"}, "Tauc gap": {"bar": "missed, with an error in a change of 23%, against a bar of 9% and 39% for predicting no change", "least_change_taken_as_resolved": "26%"}, "mean bond length": {"bar": "missed, with an error in a change of 2.7% among films, against a bar of 2% and 22% for predicting no change", "least_change_taken_as_resolved": "4%"}, "mean coordination number": {"bar": "missed, with an error in a change of 13% (15% among films), against a bar of 10% and 69% for predicting no change", "least_change_taken_as_resolved": "17%"}}}, "atoms_in_the_cell": {"N": 38, "O": 23, "Si": 32, "Zr": 8}, "density_g_per_cm3": 3.431, "youngs_modulus_gpa": 182.335, "mean_coordination": 4.325, "mean_bond_length_angstrom": 1.832, "formation_energy_ev_per_atom": -1.837, "static_dielectric_constant": 9.469, "refractive_index": 2.009, "tauc_gap_ev": 3.615, "bulk_modulus_gpa": 129.679, "shear_modulus_gpa": 72.032, "electronic_dielectric_constant": 3.887, "hse06_gap_between_levels_at_gamma_ev": 3.554, "failures": [], "structure_from_the_learned_potential": {"cubic_cell_side_angstrom": 10.712, "positions_angstrom": {"N": [[1.795, 7.837, 3.266], [10.658, 3.823, 10.306], [8.821, 6.176, 5.604], [2.635, 0.971, 5.05], [10.4, 7.173, 1.47], [0.856, 1.159, 0.649], [7.107, 0.881, 1.669], [10.009, 8.237, 4.515], [9.652, 10.081, 1.355], [9.252, 8.445, 9.869], [8.187, 5.493, 2.366], [6.262, 2.353, 3.89], [7.201, 3.056, 9.171], [6.454, 8.778, 10.322], [5.292, 1.386, 9.107], [7.046, 8.734, 7.799], [4.793, 1.696, 1.174], [1.465, 4.443, 7.79], [4.365, 4.568, 8.424], [9.331, 4.457, 7.854], [2.706, 3.48, 2.071], [4.036, 10.144, 7.197], [4.111, 9.294, 4.435], [0.847, 10.377, 3.193], [1.442, 8.527, 8.881], [3.144, 2.172, 7.6], [6.272, 3.764, 1.428], [6.049, 5.188, 3.925], [6.393, 7.758, 4.204], [2.778, 3.328, 10.124], [3.224, 0.007, 9.818], [7.626, 0.231, 9.444], [10.357, 8.059, 7.271], [3.865, 7.981, 10.184], [1.922, 8.94, 5.615], [2.442, 6.17, 1.091], [5.599, 6.662, 1.461], [2.296, 3.837, 5.109]], "O": [[7.944, 8.123, 1.697], [8.136, 5.395, 10.188], [7.902, 3.604, 5.467], [9.207, 2.056, 0.824], [6.869, 5.392, 7.909], [0.825, 2.129, 6.437], [10.439, 4.099, 5.542], [10.272, 1.596, 8.878], [0.538, 2.732, 3.338], [0.857, 5.267, 2.983], [6.973, 1.347, 6.916], [0.916, 6.3, 5.81], [5.441, 3.887, 6.1], [4.292, 5.086, 0.191], [0.806, 10.559, 7.357], [9.105, 1.083, 3.443], [3.797, 6.611, 4.426], [1.632, 9.298, 0.764], [9.512, 0.938, 6.135], [10.706, 6.193, 9.427], [5.6, 9.292, 2.099], [5.226, 6.487, 6.456], [6.658, 10.342, 4.41]], "Si": [[2.475, 2.293, 6.033], [2.56, 9.122, 10.086], [6.484, 5.246, 2.185], [0.739, 8.927, 4.035], [10.177, 7.164, 5.852], [8.758, 0.812, 1.813], [4.052, 6.692, 0.542], [7.911, 4.526, 8.825], [1.104, 8.987, 7.249], [10.454, 2.13, 10.482], [9.384, 8.467, 0.895], [6.116, 2.214, 2.172], [9.032, 4.593, 6.148], [1.157, 4.709, 6.073], [6.36, 3.761, 4.772], [5.425, 5.015, 7.266], [10.558, 7.759, 8.958], [10.598, 1.156, 7.366], [3.305, 10.259, 5.635], [0.069, 4.641, 8.807], [2.827, 4.497, 0.76], [1.713, 3.858, 3.371], [2.933, 3.694, 8.439], [5.694, 9.238, 3.784], [6.929, 1.493, 8.521], [2.995, 7.996, 4.426], [0.63, 10.415, 1.465], [6.371, 8.136, 1.168], [3.876, 0.725, 8.351], [5.397, 6.521, 4.766], [1.222, 6.687, 2.167], [7.771, 9.249, 9.241]], "Zr": [[2.846, 1.668, 0.584], [8.339, 7.021, 3.73], [0.281, 1.218, 4.447], [5.37, 3.356, 10.222], [9.532, 5.274, 0.834], [5.904, 0.138, 0.126], [5.267, 8.361, 8.187], [7.609, 1.163, 5.073]]}}, "structure_relaxed_by_dft": {"cubic_cell_side_angstrom": 10.697, "positions_angstrom": {"N": [[1.788, 7.82, 3.256], [10.65, 3.813, 10.293], [8.795, 6.16, 5.582], [2.652, 0.967, 5.041], [10.37, 7.163, 1.481], [0.856, 1.142, 0.633], [7.089, 0.878, 1.676], [9.984, 8.236, 4.504], [9.632, 10.064, 1.374], [9.243, 8.437, 9.85], [8.167, 5.489, 2.356], [6.243, 2.346, 3.903], [7.2, 3.064, 9.178], [6.43, 8.733, 10.249], [5.283, 1.401, 9.12], [7.073, 8.739, 7.733], [4.794, 1.686, 1.17], [1.464, 4.436, 7.775], [4.343, 4.599, 8.429], [9.316, 4.464, 7.845], [2.715, 3.477, 2.062], [4.057, 10.117, 7.195], [4.108, 9.28, 4.406], [0.863, 10.374, 3.188], [1.451, 8.516, 8.866], [3.156, 2.173, 7.596], [6.245, 3.752, 1.445], [6.043, 5.184, 3.933], [6.38, 7.748, 4.161], [2.764, 3.317, 10.111], [3.247, 10.694, 9.814], [7.615, 0.23, 9.445], [10.347, 8.05, 7.262], [3.858, 7.963, 10.17], [1.94, 8.922, 5.609], [2.424, 6.162, 1.08], [5.581, 6.642, 1.456], [2.288, 3.826, 5.095]], "O": [[7.917, 8.12, 1.665], [8.12, 5.397, 10.194], [7.879, 3.581, 5.476], [9.203, 2.058, 0.853], [6.852, 5.404, 7.917], [0.835, 2.121, 6.437], [10.418, 4.074, 5.528], [10.249, 1.592, 8.868], [0.547, 2.715, 3.302], [0.838, 5.246, 2.955], [6.94, 1.339, 6.928], [0.895, 6.288, 5.792], [5.423, 3.903, 6.107], [4.28, 5.073, 0.189], [0.822, 10.544, 7.331], [9.088, 1.095, 3.456], [3.788, 6.595, 4.427], [1.627, 9.276, 0.758], [9.498, 0.926, 6.134], [10.695, 6.188, 9.422], [5.58, 9.279, 2.052], [5.222, 6.515, 6.461], [6.652, 10.336, 4.355]], "Si": [[2.485, 2.284, 6.026], [2.568, 9.106, 10.067], [6.467, 5.235, 2.193], [0.731, 8.915, 4.018], [10.143, 7.163, 5.844], [8.738, 0.807, 1.83], [4.032, 6.683, 0.54], [7.905, 4.534, 8.82], [1.117, 8.97, 7.235], [10.437, 2.123, 10.474], [9.369, 8.457, 0.889], [6.097, 2.201, 2.193], [9.015, 4.581, 6.136], [1.15, 4.699, 6.058], [6.339, 3.755, 4.779], [5.404, 5.03, 7.27], [10.551, 7.754, 8.944], [10.584, 1.148, 7.358], [3.328, 10.244, 5.629], [0.075, 4.64, 8.794], [2.809, 4.492, 0.753], [1.718, 3.85, 3.362], [2.932, 3.694, 8.429], [5.683, 9.228, 3.745], [6.916, 1.497, 8.537], [2.99, 7.984, 4.409], [0.627, 10.393, 1.466], [6.349, 8.106, 1.122], [3.89, 0.724, 8.346], [5.393, 6.526, 4.763], [1.207, 6.678, 2.158], [7.77, 9.243, 9.199]], "Zr": [[2.841, 1.661, 0.609], [8.326, 7.02, 3.722], [0.276, 1.228, 4.44], [5.376, 3.372, 10.232], [9.528, 5.251, 0.847], [5.896, 0.118, 0.147], [5.298, 8.337, 8.169], [7.592, 1.149, 5.093]]}}, "run_times": ["melt and quench on the learned potential PET-MAD-S 1.6 (with VASP's single points, to correct its pressure), 6 runs (98 to 103 atoms): 3,324 to 7,397 s each on 4 vCPUs (AMD EPYC, Intel Xeon).", "r²SCAN+rVV10 relaxation in VASP, 6 runs (98 to 103 atoms): 235 to 443 s each on 16 vCPUs (AMD EPYC, Intel Xeon).", "r²SCAN response to a field in VASP, 4 runs (98 to 103 atoms): 933 to 1,593 s each on 16 vCPUs (AMD EPYC).", "r²SCAN+rVV10 force constants in VASP, 4 runs (98 to 103 atoms): 366 to 586 s each on 16 vCPUs (AMD EPYC, Intel Xeon).", "r²SCAN+rVV10 elastic constants in VASP, 6 runs (98 to 103 atoms): 565 to 1,514 s each on 16 vCPUs (AMD EPYC, Intel Xeon).", "HSE06 levels in VASP, 4 runs (98 to 103 atoms): 94 to 191 s each on 16 vCPUs (Intel Xeon).", "r²SCAN optical spectrum in VASP, 4 runs (98 to 103 atoms): 366 to 801 s each on 16 vCPUs (AMD EPYC, Intel Xeon)."]}